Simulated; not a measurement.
{"formula": "MgRh4Sn6", "space_group": "I-42m", "property": "relaxed structure and formation energy", "method": {"name": "r²SCAN", "program": "dft", "known_error": "On alloys and other crystals with few anions or none in our tests, it missed measured formation enthalpies by 0.05 eV per atom and volumes by 1.5% on average. Its competing phases and elements may have used any of our builds. Put on one zero, their energies agreed within 0.13 meV per atom in nine of ten, but about one magnetic run in fifty ended in another state."}, "notes": ["A learned potential took the relaxation's first steps, and DFT finished it. No distortion of lower symmetry was looked for, except any that an order of spins or orbitals brings, so the crystal may be unstable against one.", "The values with spin–orbit coupling rest on a further run, with no atom moved. All the others leave it out.", "The hull is built from a list of measured and predicted phases of these elements, in the same method. Most of those were relaxed by a learned potential and then loosely by DFT, which in a few left the potential's cell as it was.", "In our tests the cohesive energies of 22 transition metals missed by 0.4 eV per atom on average, and a compound carries its elements' errors in proportion.", "The states at the Fermi level are averaged over about 0.1 eV.", "A label such as Sn1 counts that element's sites, in the structure's order.", "The formation energy is relative to hcp Mg, fcc Rh and grey Sn.", "Our list of phases has no other structure of this formula, so none was compared.", "r²SCAN puts grey tin, the reference for Sn, about 0.1 eV per atom too far below white tin, the metal (against the real difference in Mehl et al., arXiv:2010.07168). So a metal's formation energy can be about 0.1 eV too high for each Sn atom, as our fit to measured intermetallics also finds, with a wide scatter. That changes its energy above the hull only where elemental Sn is a competing phase."], "structure": {"cell": {"a": 6.861, "c": 9.717}, "sites": [["Mg", "2a", 0, 0, 0], ["Rh", "8i", 0.1866, 0.1866, 0.4238], ["Sn", "4c", 0, 0.5, 0], ["Sn", "8i", 0.1613, 0.1613, 0.7065]], "relaxed_in": "r²SCAN", "before_relaxation": {"source": "a calculated one from the Alexandria database", "space_group": "I-42m", "cell": {"a": 6.921, "c": 9.787}, "sites": [["Mg", "2a", 0, 0, 0], ["Rh", "8i", 0.1857, 0.1857, 0.425], ["Sn", "4c", 0, 0.5, 0], ["Sn", "8i", 0.1613, 0.1613, 0.7085]]}}, "values": {"formation_energy_eV_per_atom": -0.461, "energy_above_hull_meV_per_atom": 9, "cohesive_energy_eV_per_atom": 4.37, "band_gap_eV": 0.0, "states_at_fermi_level_per_eV_per_atom": 0.24, "unenhanced_sommerfeld_coefficient_mJ_per_K2_per_mol_of_atoms": 0.57, "density_g_per_cm3": 8.34, "volume_Å3_per_atom": 20.79, "magnetic_order": "none", "formation_energy_with_spin_orbit_eV_per_atom": -0.457, "band_gap_with_spin_orbit_eV": 0.0, "states_at_fermi_level_with_spin_orbit_per_eV_per_atom": 0.24, "dimensions_of_bonding": 3, "is_polar": false, "nearest_neighbours_Å": {"Rh–Sn": 2.58, "Mg–Rh": 3.13}, "neighbours": {"Mg": "4 Rh at 3.13 Å and 8 Sn (4 at 3.25 and 4 at 3.43 Å) [4 more Sn at 3.85 Å]", "Rh": "6 Sn at 2.58 to 2.76 Å, 2 Rh at 2.96 Å and 1 Mg at 3.13 Å", "Sn1": "4 Rh at 2.61 Å, 4 Sn at 3.26 Å and 2 Mg at 3.43 Å", "Sn2": "4 Rh (1 at 2.58, 2 at 2.71 and 1 at 2.76 Å), 3 Sn (1 at 3.13 and 2 at 3.26 Å) and 1 Mg at 3.25 Å [1 more Mg at 3.85 Å]"}, "lowest_mixture_of_other_formulas": [{"formula": "RhSn2", "space_group": "Fm-3m", "share_of_atoms": 0.636, "formation_energy_eV_per_atom": -0.407, "structure_is_by_analogy": true}, {"formula": "MgRh2Sn", "space_group": "Fm-3m", "share_of_atoms": 0.242, "formation_energy_eV_per_atom": -0.668, "structure_is_from": "the Materials Project"}, {"formula": "MgRhSn2", "space_group": "Cmcm", "share_of_atoms": 0.121, "formation_energy_eV_per_atom": -0.402, "structure_is_by_analogy": true}], "energy_above_that_mixture_meV_per_atom": 9}, "notes_on_the_results": {"notes": ["The relaxed crystal is itself among the listed phases, one from Alexandria.", "No lower state came from starting with parallel spins."]}, "run_times": {"relaxation_and_ground_state": ["The learned potential PET-MAD, first guess at the structure, which DFT may not use (11 atoms): 14 s on 4 vCPUs (Intel Xeon).", "r²SCAN single point, 5 runs (11 atoms): from 13 s (75 k-points, spin-polarised) to 25 s (5×5×5 k-mesh, spin-polarised, light settings) on 4 vCPUs, summing to 89 s.", "r²SCAN relaxation (11 atoms, 192 k-points, 5 steps): 28 s on 4 vCPUs (Intel Xeon 6975P-C).", "r²SCAN single point with band energies (11 atoms, 200 k-points, bands at 106 k-points): 16 s on 16 vCPUs (AMD EPYC).", "r²SCAN single point with density of states (11 atoms, 75 k-points, 600-point k-mesh for the density of states): 25 s on 4 vCPUs (Intel Xeon).", "r²SCAN+SOC single point with density of states (11 atoms, 75 k-points, 600-point k-mesh for the density of states): 85 s on 4 vCPUs (Intel Xeon).", "Together these used 20 vCPU-minutes."]}}